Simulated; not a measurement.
{"formula": "MnAs2Te4", "space_group": "C2/m", "property": "relaxed structure and formation energy", "method": {"name": "r²SCAN+rVV10", "program": "dft", "known_error": "On crystals of molecules or chains in our tests, it missed measured formation enthalpies by 0.07 eV per atom and volumes by 3% on average. Its competing phases and elements may have used one too. Put on one zero, their energies agreed within 0.13 meV per atom in nine of ten, but about one magnetic run in fifty ended in another state."}, "notes": ["The values with spin–orbit coupling rest on a further run, with no atom moved and the spins started along c. All the others leave it out.", "The hull is built from a list of measured and predicted phases of these elements, in the same method. Most of those were relaxed by a learned potential and then loosely by DFT, which in a few left the potential's cell as it was.", "In our tests the cohesive energies of 22 transition metals missed by 0.4 eV per atom on average, and a compound carries its elements' errors in proportion.", "A label such as Mn1 counts that element's sites, in the structure's order.", "The formation energy is relative to antiferromagnetic δ-Mn (lower in r²SCAN+rVV10 than its usual form), grey As and trigonal Te.", "Its gap is called direct or indirect in the zone of the magnetic cell, which is twice as large as the crystal's primitive cell and folds its bands.", "Without a U, the gap in r²SCAN+rVV10 of a compound with moments on an open d shell can be several times too narrow.", "r²SCAN+rVV10 can choose the wrong magnetic order, or give one to a crystal that really has none."], "values": {"formation_energy_eV_per_atom": -0.138, "energy_above_hull_meV_per_atom": 41, "cohesive_energy_eV_per_atom": 2.94, "band_gap_eV": 0.51, "gap_is_direct": false, "least_direct_gap_eV": 0.64, "density_g_per_cm3": 5.98, "volume_Å3_per_atom": 28.36, "magnetic_order": "antiferromagnetic", "kind_of_order_is_decided_in_this_method": true, "net_moment_μB_per_formula_unit": 0.0, "formation_energy_with_spin_orbit_eV_per_atom": -0.133, "band_gap_with_spin_orbit_eV": 0.46, "dimensions_of_bonding": 1, "is_polar": false, "nearest_neighbours_Å": {"As–Te": 2.64, "Mn–Te": 2.8}, "neighbours": {"Mn1 and Mn2": "6 Te at 2.80 to 2.90 Å [MnTe₆ octahedron]", "As1": "6 Te (3 at 2.67 to 2.77 and 3 at 3.12 to 3.25 Å)", "As2": "5 Te (1 at 2.64, 2 at 2.78 and 2 at 3.13 Å)", "Te1": "3 As (2 at 2.78 and 1 at 3.25 Å) and 1 Mn at 2.80 Å", "Te2": "2 As at 2.77 Å and 1 Mn at 2.87 Å", "Te3 and Te4": "3 As (1 at 2.64 to 2.67 and 2 at 3.12 to 3.13 Å) and 2 Mn at 2.87 to 2.90 Å"}, "lowest_mixture_of_other_formulas": [{"formula": "As2Te3", "space_group": "C2/m", "share_of_atoms": 0.476, "formation_energy_eV_per_atom": -0.007, "structure_is_from": "the Materials Project"}, {"formula": "MnTe2", "space_group": "P-3m1", "share_of_atoms": 0.429, "formation_energy_eV_per_atom": -0.41, "structure_is_by_analogy": true}, {"formula": "As", "share_of_atoms": 0.095}], "energy_above_that_mixture_meV_per_atom": 41}, "structure": {"cell": {"a": 13.848, "b": 4.061, "c": 15.848, "beta": 116.99}, "sites": [["Mn", "2a", 0, 0, 0], ["Mn", "2c", 0, 0, 0.5], ["As", "4i", 0.2332, 0, 0.3823], ["As", "4i", 0.3601, 0, 0.126], ["Te", "4i", 0.0134, 0, 0.1818], ["Te", "4i", 0.1832, 0, 0.6839], ["Te", "4i", 0.3333, 0, 0.9499], ["Te", "4i", 0.3962, 0, 0.5582]], "relaxed_in": "r²SCAN+rVV10", "before_relaxation": {"source": "a guess, made by putting other elements into a known structure and scaling its cell", "space_group": "C2/m", "cell": {"a": 13.718, "b": 4.1, "c": 16.376, "beta": 114.68}, "sites": [["Mn", "2a", 0, 0, 0], ["Mn", "2c", 0, 0, 0.5], ["As", "4i", 0.2336, 0, 0.3771], ["As", "4i", 0.3577, 0, 0.1279], ["Te", "4i", 0.0111, 0, 0.1701], ["Te", "4i", 0.1635, 0, 0.6737], ["Te", "4i", 0.3434, 0, 0.9589], ["Te", "4i", 0.3919, 0, 0.5458]]}}, "notes_on_the_results": {"notes": ["DFT reaches this structure both by itself and after a learned potential has taken the relaxation's first steps. No distortion of lower symmetry was looked for, except any that an order of spins or orbitals brings, so the crystal may be unstable against one.", "Through its 2 to 3 As, each Te shares edges with 1 to 3 Te, and corners with 6 to 11 Te (Te–As–Te 81 to 173°). That count leaves out Mn.", "The strongest bonds, judged by their lengths, form chains, and the shortest contact between those is As–Te at 3.12 Å.", "Another structure of this formula, one built by analogy in space group R-3m, lies 8 meV per atom below the crystal. That structure has a formation energy of −0.146 eV per atom and 27.3 Å³ per atom, and is listed with 7 atoms in its primitive cell. On its own mesh of k-points, that structure's gap is 0.6 eV in r²SCAN+rVV10 (a full calculation may find another magnetic order, and a gap that differs by about 1 eV).", "The MnTe₂ in the mixture lies 5 meV per atom below a measured form, which is in space group Pa-3 (COD 1011352)."]}, "run_times": {"relaxation_and_ground_state": ["The learned potential PET-OMat, first guess at the structure, which DFT may not use (14 atoms): 15 s on 4 vCPUs (AMD EPYC).", "r²SCAN+rVV10 single point, 17 runs (spin-polarised): from 9 s (14 atoms, 36 k-points) to 1.8 min (56 atoms, 48 k-points, light settings) on 16 vCPUs (AMD EPYC), summing to 12 min.", "r²SCAN+rVV10 relaxation, 6 runs (spin-polarised): from 42 s (14 atoms, 40 k-points, 8 steps) to 88 s (28 atoms, 120 k-points, 6 steps) on 16 vCPUs (AMD EPYC), summing to 5.7 min.", "r²SCAN+rVV10 single point with band energies, 4 runs (28 atoms, spin-polarised): from 28 s (18 k-points, bands at 14 k-points) to 2.2 min (120 k-points, bands at 86 k-points) on 16 vCPUs (AMD EPYC), summing to 5.0 min.", "r²SCAN+rVV10+SOC single point with band energies (28 atoms, 18 k-points, bands at 14 k-points): 14 min on 16 vCPUs (AMD EPYC).", "Together these used 9.8 vCPU-hours."]}}